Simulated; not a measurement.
{"formula": "Rb3As", "space_group": "P6_3/mmc", "property": "Seebeck coefficient against doping and temperature", "of": {"carriers": "electrons"}, "method": {"name": "Boltzmann equation at a constant relaxation time, on HSE06's bands with spin–orbit coupling, as our own script fitted them to its levels and r²SCAN's", "program": "The DFT code and BoltzTraP2 26.3.1", "known_error": "In our tests on 16 doped crystals with gaps under 1 eV in r²SCAN, it missed 66 measured coefficients by 20 μV/K in the median, and nine in ten by under 70. Our checks add no k-points between the lines that a note describes, so a value can occasionally be off by several times what they show, above all where many bands cross near an edge, as in a supercell."}, "notes": ["The undoped values hang on the gap, and the coefficient above all on the assumption that electrons and holes have the same relaxation time. At 300 K they hold only for a perfect crystal, since a real one's defects can outnumber so few carriers.", "Each mass is that of one parabolic band with as many electrons and the same conductivity or Seebeck coefficient. Those are of the electrons alone, and count the undoped crystal's own among them.", "The values without an axis are for grains of all orientations side by side.", "While one sign of carrier conducts, the coefficient depends on how the relaxation time changes with energy, and not on its length. The second set of values has scattering in proportion to the density of states, which in doped crystals missed measurements by more, nearly always falling short, and sometimes had the wrong sign.", "The highest power factor is sought among the dopings of 10¹⁷ to 10²¹ per cm³ that give the coefficient the carriers' own sign, and leave the Fermi level within 0.5 eV of the gap.", "Doping only moves the Fermi level in the static crystal's bands, which is crude at 10²¹ per cm³. Phonon drag and polarons are left out, and whether the crystal can be so doped or so heated isn't calculated."], "caution": "Some of these results are doubtful; see the notes after them.", "structure": {"cell": {"a": 6.023, "c": 10.624}, "sites": [["Rb", "2b", 0, 0, 0.25], ["Rb", "4f", "1/3", "2/3", 0.5818], ["As", "2c", "1/3", "2/3", 0.25]], "relaxed_in": "r²SCAN+rVV10", "starting_structure": "a calculated one from the Materials Project"}, "values": {"net_doping_per_cm3": [1e+18, 1e+19, 1e+20, 1e+21], "seebeck_coefficient_microvolt_per_K": {"300 K": [-254, -96, -28, null], "600 K": [-259, -165, -55, null], "900 K": [-189, -175, -82, null]}, "seebeck_coefficient_with_scattering_by_density_of_states_microvolt_per_K": {"300 K": [-204, -57, -8, null], "600 K": [-223, -112, -18, null], "900 K": [-150, -123, -31, null]}, "seebeck_coefficient_by_axis_microvolt_per_K": {"a": {"300 K": [-256, -98, -29, null], "600 K": [-258, -167, -57, null], "900 K": [-190, -177, -84, null]}, "c": {"300 K": [-252, -94, -26, null], "600 K": [-259, -162, -53, null], "900 K": [-187, -172, -79, null]}}, "conductivity_over_relaxation_time_1e18_per_ohm_m_s": {"300 K": [0.17, 1.6, 11, null], "600 K": [0.35, 1.5, 11, null], "900 K": [1.5, 2.1, 10, null]}, "conductivity_over_relaxation_time_by_axis_1e18_per_ohm_m_s": {"a": {"300 K": [0.15, 1.4, 10, null], "600 K": [0.31, 1.3, 9.9, null], "900 K": [1.4, 1.9, 9.7, null]}, "c": {"300 K": [0.22, 1.9, 13, null], "600 K": [0.43, 1.8, 12, null], "900 K": [1.8, 2.5, 12, null]}}, "undoped_seebeck_coefficient_microvolt_per_K": {"300 K": -533, "600 K": -265, "900 K": -190}, "undoped_seebeck_coefficient_with_scattering_by_density_of_states_microvolt_per_K": {"300 K": -575, "600 K": -245, "900 K": -153}, "undoped_seebeck_coefficient_by_axis_microvolt_per_K": {"a": {"300 K": -511, "600 K": -262, "900 K": -191}, "c": {"300 K": -566, "600 K": -268, "900 K": -188}}, "undoped_conductivity_over_relaxation_time_1e18_per_ohm_m_s": {"300 K": 0.0023, "600 K": 0.27, "900 K": 1.5}, "undoped_conductivity_over_relaxation_time_by_axis_1e18_per_ohm_m_s": {"a": {"300 K": 0.002, "600 K": 0.24, "900 K": 1.3}, "c": {"300 K": 0.0028, "600 K": 0.33, "900 K": 1.7}}, "undoped_carriers_of_each_sign_per_cm3": {"300 K": 1.2e+16, "600 K": 1.7e+18, "900 K": 1e+19}, "fermi_level_above_the_conduction_band_bottom_eV": {"300 K": [0.0, 0.1, 0.39, null], "600 K": [-0.03, 0.07, 0.38, null], "900 K": [0.04, 0.08, 0.36, null]}, "conductivity_mass_in_electron_masses": {"300 K": [0.16, 0.18, 0.26, null], "600 K": [0.18, 0.19, 0.26, null], "900 K": [0.21, 0.21, 0.27, null]}, "seebeck_mass_in_electron_masses": {"300 K": [0.15, 0.16, 0.2, null], "600 K": [0.16, 0.17, 0.2, null], "900 K": [0.17, 0.18, 0.21, null]}, "highest_power_factor_over_relaxation_time_1e10_W_per_m_K2_s": {"300 K": 1.5, "600 K": 4.2, "900 K": 7.6}, "doping_at_that_power_factor_per_cm3": {"300 K": 5e+18, "600 K": 2e+19, "900 K": 4e+19}, "seebeck_coefficient_at_that_power_factor_microvolt_per_K": {"300 K": -136, "600 K": -130, "900 K": -122}, "gap_of_these_bands_eV": 0.39}, "ground_state": {"method": "r²SCAN+rVV10", "program": "dft", "energy_above_hull_meV_per_atom": 0, "magnetic_order": "none"}, "notes_on_the_results": {"notes": ["The bands are r²SCAN's, corrected by a fit to HSE06's own levels at 38 k-points. Near the edges the fit misses a point that is left out of it by about 4 meV, on average.", "The bands have a gap of 0.39 eV, against a gap of 0.20 eV in r²SCAN with spin–orbit coupling.", "Within 0.3 eV of their bottom, the conduction bands have minima at Γ (one valley).", "The sums count the calculated bands' states within 1.2 eV of the band edges, with BoltzTraP2's limit on the Fermi function's argument (fd._FD_XMAX) set to 60. For the second set, our script finds the mean squared velocity at each energy in bins of 0.005 meV, on up to eight randomly shifted k-meshes.", "BoltzTraP2 interpolated the bands from 135 k-points that symmetry leaves distinct, and misses further points near the edges by about 1 meV. The crystal's lattice planes lie up to 10.6 Å apart, so each k-point near a band edge was put on a line of 16 across the zone, at right angles to those planes. As a check, the sums were repeated with lines of half as many, and with a Fourier series that is smoother from one line to the next, each time with other random shifts. That changes the given tables of Seebeck coefficients and conductivities by 3% or less, with a coefficient's size taken as at least 86 μV/K and at most 500.", "The undoped crystal's own electrons and holes change the coefficient by 10 μV/K or more up to 10¹⁸ per cm³ at 600 K and up to 10¹⁹ at 900 K, and the second set's often at heavier doping and lower temperature too. Those values hang on the gap, and on giving electrons and holes the same relaxation time.", "A null Seebeck coefficient at one doping is where the Fermi level would lie over 0.5 eV beyond the gap, which wasn't calculated.", "The remaining notes are on the crystal's structure and ground state.", "In r²SCAN+rVV10, a gap as narrow as this crystal's is often half the real one, or less."]}, "run_times": {"this_property": ["r²SCAN single point, 2 runs (8 atoms): 6 s (48 k-points) and 9 s (144 k-points) on 4 vCPUs (AMD EPYC).", "r²SCAN single point with band energies, 2 runs (8 atoms, 75 k-points): 8 s (bands at 18 k-points) and 11 s (bands at 56 k-points) on 4 vCPUs (AMD EPYC).", "r²SCAN+SOC single point with band energies, 4 runs (8 atoms, 75 k-points): from 7 s (bands at 10 k-points) to 16 s (bands at 54 k-points) on 16 vCPUs (AMD EPYC), summing to 41 s.", "Gaussian-process model of a hybrid's correction to the bands, 3 runs: 1 s each on 4 vCPUs (AMD EPYC), summing to 3 s.", "HSE06+SOC single point with band energies, 2 runs (8 atoms, 18 k-points, light settings): 1.9 min (bands at 14 k-points) and 2.5 min (bands at 18 k-points) on 16 vCPUs (AMD EPYC).", "r²SCAN+SOC single point with band energies (8 atoms, 75 k-points, bands at 96 k-points): 2.6 min on 16 vCPUs (Intel Xeon).", "BoltzTraP2, band interpolation and Boltzmann transport, 3 runs (8 atoms, 8 bands): from 6 s (99 irreducible k-points) to 7 s (135 irreducible k-points) on 4 vCPUs (AMD EPYC), summing to 20 s.", "BoltzTraP2, band interpolation and search for valleys (8 atoms, 8 bands, 45 irreducible k-points): 2 s on 4 vCPUs (AMD EPYC).", "Together these used 2.1 vCPU-hours."]}}